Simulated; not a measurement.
{"formula": "Rb2H2Se", "space_group": "C2/c", "property": "band gap", "method": {"name": "HSE06, without phonons or spin–orbit coupling, but for the values that name the coupling", "program": "dft", "known_error": "In our tests on crystals other than halides to which it gave 4 to 6 eV, HSE06 missed 14 measured band gaps by 0.4 eV on average, nearly always too narrow, and 28 edges of absorption by as much, either way."}, "notes": ["HSE06's band edges were sought on its k-mesh, at points where the ground state's bands lie at or near their edges, and where its own levels pointed to a narrower gap. So a place that symmetry doesn't fix is usually taken from those bands, and is only rough.", "Coordinates of k are in the reciprocal axes of the conventional cell."], "values": {"band_gap_eV": 4.1, "gap_type": "indirect", "valence_top_at": "near k = (0.78, 0.23, −0.24)", "conduction_bottom_at": "near k = (0.22, 0.22, 0.17)", "least_direct_gap_eV": 4.27, "least_direct_gap_at": "near k = (0.32, 0.21, 0.1)", "band_gap_with_spin_orbit_eV": 4.07}, "structure": {"cell": {"a": 9.917, "b": 5.6, "c": 9.742, "beta": 111.01}, "sites": [["Rb", "8f", 0.127, 0.2312, 0.1276], ["H", "8f", 0.2223, 0.2972, 0.482], ["Se", "4e", 0, 0.7254, 0.25]], "relaxed_in": "r²SCAN+rVV10", "starting_structure": "a calculated one from the Alexandria database"}, "ground_state": {"method": "r²SCAN+rVV10", "program": "dft", "energy_above_hull_meV_per_atom": 0, "band_gap_eV": 3.56, "magnetic_order": "none"}, "notes_on_the_results": {"notes": ["The gap with spin–orbit coupling is HSE06's, less the 0.03 eV that the coupling takes from the gap in r²SCAN on this structure."]}, "run_times": {"this_property": ["HSE06 single point with band energies (10 atoms, 24 k-points, bands at 8 k-points): 12 s on 16 vCPUs (AMD EPYC).", "r²SCAN single point, 2 runs (10 atoms): 9 s (32 k-points) and 18 s (192 k-points) on 4 vCPUs.", "r²SCAN single point with band energies (10 atoms, 32 k-points, bands at 92 k-points): 8 s on 16 vCPUs (AMD EPYC).", "r²SCAN single point with band energies, 2 runs (10 atoms, 32 k-points): 10 s (bands at 51 k-points) and 16 s (bands at 61 k-points) on 4 vCPUs (Intel Xeon).", "r²SCAN+SOC single point with band energies (10 atoms, 32 k-points, with a search for the band edges over many further k-points): 7 s on 16 vCPUs (AMD EPYC).", "Together these used 11 vCPU-minutes.", "Of these, the runs added for a study of the band edges with spin–orbit coupling (methods run: r²SCAN, r²SCAN+SOC) used 7.5 vCPU-minutes.", "A calculation may also rest on runs that weren't added for it."]}}